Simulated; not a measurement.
{"formula": "As2SeS2", "space_group": "P2_1/c", "property": "point defect", "of": {"defect": "S vacancy", "site": ["S", "4e", 0.3688, 0.6313, 0.3831]}, "method": {"name": "r²SCAN+rVV10 supercell at one k-point, searched from several starting structures in PBEsol, corrected for its size, and set against HSE06's band edges", "program": "VASP 6.6.1, with our DFT code for the band edges and the permittivity, and pydefect 0.10.1 for the correction", "known_error": "Seven anion vacancies' levels were 0.6 eV from measured ones on average; formation energies were 0.5 eV off for Schottky and Frenkel pairs, nearly all in halides, and a like calculation of neutral oxygen vacancies was 0.8 eV off."}, "notes": ["The remaining notes are on the crystal's structure and ground state.", "The gap in r²SCAN+rVV10 is typically 20 to 30% too narrow, by our tests."], "caution": "Some of these results are doubtful; see the notes after them.", "structure": {"cell": {"a": 4.483, "b": 9.459, "c": 11.922, "beta": 107.48}, "sites": [["As", "4e", 0.053, 0.1288, 0.2786], ["As", "4e", 0.288, 0.673, 0.9832], ["Se", "4e", 0.1803, 0.0825, 0.6633], ["S", "4e", 0.0603, 0.7044, 0.5987], ["S", "4e", 0.3688, 0.6313, 0.3831]], "relaxed_in": "r²SCAN+rVV10", "starting_structure": "a calculated one from the Materials Project"}, "values": {"host_band_gap_eV": 1.79, "stable_charges": [2, 0], "further_charges_may_be_stable": true, "transition_levels": [{"charges": "+2/0", "above_valence_band_eV": 0.44, "below_conduction_band_eV": 1.35}], "formation_energy_with_fermi_level_at_valence_band_top_eV": {"+2": 0.02, "+1": 0.49, "0": 0.9}, "formation_energy_with_fermi_level_in_mid_gap_eV": 0.9, "growth_for_these_energies": {"favours_the_defect": "most", "chemical_potentials_from_elements_at_0_K_eV": {"S": -0.21}, "in_equilibrium_with": ["the phases into which the crystal would decompose, in its place", "solid As₂S₃ from the Materials Project", "solid As₄S₄ from the Materials Project"]}, "opposite_growth": {"chemical_potentials_from_elements_at_0_K_eV": {"S": -0.05}, "in_equilibrium_with": ["the phases into which the crystal would decompose, in its place", "elemental Se", "solid As₂S₃ from the Materials Project", "solid As₂Se₂S from our own calculations"], "adds_to_formation_energy_eV": 0.16}, "capture_of_a_carrier": {"charge_before": 2, "captures": "electron", "zero_phonon_line_eV": 1.32, "relaxation_energy_eV": 0.27, "mean_phonon_energy_meV": 24, "huang_rhys_factor": 11.2, "classical_barrier_to_nonradiative_capture_eV": 1.01, "emission_peak_if_radiative_eV": 1.05, "emission_width_at_300_K_eV": 0.29}}, "ground_state": {"method": "r²SCAN+rVV10", "program": "our DFT code", "energy_above_hull_meV_per_atom": 20, "magnetic_order": "none"}, "notes_on_the_results": {"notes": ["Charges from +2 to 0 were calculated, in a supercell of 60 atoms whose images lie 9.5 Å apart. There, at one mean-value k-point, away from Γ, VASP relaxed eight defect structures with PBEsol, and then, with r²SCAN+rVV10, the best at each charge that the defect held. A relaxation stops, often at its first step in the second functional, once it is predicted to gain under 4 meV more in the first or 8 meV in the second, and that gain is counted. One that runs out of steps may have up to 50 meV left. The size correction (after Kumagai and Oba) uses a static permittivity of 7.8 to 15.4 by axis. Of two sites it is on the one that is lowest at a charge of +2, by 0.05 eV in PBEsol. Its other charges were started only there, and on another site its levels may differ.", "Aligned by the mean electrostatic potential, HSE06's valence-band top lies 0.31 eV below r²SCAN+rVV10's, and its conduction-band bottom 0.25 eV above r²SCAN+rVV10's, whose gap is 1.23 eV with the supercell's settings. Unless it is said below, a deep level stays put while those edges move, so its depth changes by that edge's shift.", "The level (+2/0) takes more than one electron at once, but there the charge +1 lies 0.03 eV higher, so near that a negative U isn't shown.", "At a charge of +2, its 2 nearest As (at first 2.26 to 2.29 Å away) move by 0.5 to 0.8 Å outwards. At a charge of 0, its 2 nearest As (at first 2.26 to 2.29 Å away) move by up to 0.7 Å inwards.", "These energies put the crystal 12 meV per atom above its competing phases of other formulas, which is within the functional's error, so it is taken as level with them, which narrows the chemical potentials' range or fixes them.", "At a charge of +2 the defect can capture an electron from the conduction-band bottom, which frees 1.32 eV. The atoms then move, by 4.2 amu^½ Å in mass-weighted distance, and give 0.27 eV to phonons, so the emission peaks at 1.05 eV. Of that relaxation, 0.02 eV is the correction for the cell's size, mostly for the ions' polarisation beyond it. The motion and its forces are only those within the cell. By the forces that set off that motion, the phonons' mean energy is 24 meV, and so the Huang–Rhys factor is 11. That makes the band 0.19 eV wide at half its height in the cold, and 0.29 eV at 300 K. The two states' parabolas cross 1.0 eV up, which is the classical barrier to capture without light. Any error in HSE06's gap passes into these energies. This capture is at the level (+2/+1), 0.47 eV above the valence-band top and 1.32 eV below the conduction-band bottom. That isn't among the levels above, since the state at a charge of +1 misses being stable by 0.03 eV where it comes nearest. In that state, with one unpaired electron and 75% of the atoms' spin on two As, one Se and one S, its 2 nearest As (at first 2.26 to 2.29 Å away) move by 0.5 to 0.9 Å outwards. Stiff modes rule the phonons' mean energy, so the Huang–Rhys factor is a lower bound. In our tests in GaN, this method's emission peaks were 0.15 to 0.9 eV too low.", "No run was made at a negative charge, since the search stops where PBEsol shows no level of the defect's own for more electrons, so such a state isn't ruled out.", "A separate search, for the crystal's doping limits, found this defect lower, with a formation energy at the valence-band top of 4.02 eV at a charge of −2, though perhaps on another site. So a stable charge or a level may be missing or wrong here.", "The remaining notes are on the crystal's structure and ground state.", "The crystal's relaxation moved far from the starting structure.", "The crystal lies 20 meV per atom above another structure of this formula, one from our own calculations in space group P2_1/c too but with its atoms arranged differently."]}, "run_times": {"this_property": ["Our DFT code, r²SCAN single point (20 atoms, 20 k-points): 13 s on 4 vCPUs (AMD EPYC).", "Our DFT code, r²SCAN single point (20 atoms, 84 k-points): 14 s on 16 vCPUs (AMD EPYC).", "Our DFT code, r²SCAN single point with band energies, 2 runs (20 atoms, 20 k-points): 9 s (bands at 19 k-points) and 15 s (bands at 63 k-points) on 16 vCPUs (AMD EPYC).", "Our DFT code, HSE06 single point with band energies (20 atoms, 45 k-points, bands at 2 k-points): 3.9 min on 32 vCPUs (AMD EPYC).", "Our DFT code, r²SCAN single point with band energies (20 atoms, 48 k-points, bands at 4 k-points): 9 s on 16 vCPUs (AMD EPYC).", "Our DFT code, r²SCAN DFPT Γ-point phonons, permittivity and Born charges with their ground state (20 atoms, 48 k-points, further k-points of its own for the field's response): 2.5 min on 16 vCPUs (AMD EPYC).", "pydefect, finite-size charge corrections, 9 runs: 2 to 4 s each on 4 vCPUs (AMD EPYC), summing to 25 s.", "Its runs, timed or not, include those on the perfect crystal, and any on an element, but not those behind its hull of competing phases."]}}